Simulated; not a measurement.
{"formula": "TaNi2TeSe2", "space_group": "P2_1/m", "property": "optical response and colour of a metal", "method": {"name": "r²SCAN+rVV10", "program": "dft", "known_error": "In our tests on 21 metals, its reflectance near 633 nm missed the measured one by 4 percentage points in the median, but by 19 to 28 in copper, TiN and AuAl₂, and in an earlier test by 38 in VN."}, "notes": ["The spectrum is that of independent particles, without local fields or spin–orbit coupling. The free electrons' damping isn't calculated, but taken as 0.1 eV. The transitions between bands are smeared by 0.1 eV, and their lifetimes, which would smooth peaks and dips, are left out.", "A reflectance is a flat surface's at normal incidence, and the colour is that of its mirror reflection in daylight. They and ε are means over polarisations. The film is free-standing and has that mean ε, and the sunlight is AM1.5G. The sphere is far smaller than the wavelength, and a value for a range is a mean over photon energy.", "Local fields would change ε most for light polarised perpendicular to its layers.", "The lowest plasmon is taken as the first energy at which ε₁ rises through zero with an ε₂ under 2, or under 5 if that zero is sharp. The strongest peak of energy loss can lie far higher. Over 8 eV ε₁ often grazes zero, so the plasmon can be many eV wide, and another zero could have counted. Its energy hasn't been tested against measurement."], "values": {"unscreened_plasma_energy_of_free_electrons_eV": 1.84, "least_unscreened_plasma_energy_over_polarisations_eV": 1.03, "polarisation_of_plasmon_and_onset": "in the direction in which the crystal conducts best", "lowest_plasmon_eV": 19.17, "interband_onset_eV": null, "reflectance_percent": {"450 nm": 40, "550 nm": 38, "633 nm": 38, "650 nm": 38}, "permittivity_at_633_nm": {"ε1": 8.9, "ε2": 11}, "interband_ε2": {"0.5 eV": 24, "0.75 eV": 11, "1 eV": 7.0, "1.25 eV": 8.6, "1.5 eV": 9.7, "2 eV": 11, "3 eV": 11, "5 eV": 5.6}, "colour_CIELAB": {"L*": 68, "a*": 0, "b*": -2, "C*": 2}, "sunlight_absorbed_by_an_opaque_piece_percent": 61, "daylight_through_a_10_nm_film_percent": 35, "width_of_hyperbolic_range_eV": 0.0, "absorption_of_a_small_sphere_in_water_um2_per_um3": {"400 to 700 nm": 12, "700 to 1350 nm": 5.1}, "mean_interband_ε2_from_800_to_2500_nm": 11}, "structure": {"cell": {"a": 7.416, "b": 3.662, "c": 9.755, "beta": 107.68}, "sites": [["Ni", "2e", 0.041, 0.25, 0.4305], ["Ni", "2e", 0.5877, 0.25, 0.0888], ["Ta", "2e", 0.2138, 0.25, 0.7086], ["Te", "2e", 0.7176, 0.25, 0.5041], ["Se", "2e", 0.5605, 0.25, 0.839], ["Se", "2e", 0.9287, 0.25, 0.17]], "relaxed_in": "r²SCAN+rVV10", "starting_structure": "a calculated one from the Open Quantum Materials Database"}, "ground_state": {"method": "r²SCAN+rVV10", "program": "dft", "energy_above_hull_meV_per_atom": 20, "magnetic_order": "none"}, "notes_on_the_results": {"notes": ["The free electrons' plasma energy is 1.84 eV (2.7 along b, 1.4 at 39° from a and 1.0 at 21° from c). The plasmon is given for light polarised in the direction in which the crystal conducts best. That polarisation's ε₁ first rises through zero at 0.97 eV, but with an ε₂ of 10 that is too damped to count as a plasmon. The lowest zero that is sharp, or has little loss, is the plasmon at 19.17 eV.", "Up to 8 eV, the mean ε₂ of the transitions between bands has local peaks of 13 at 2.6 eV and 8.7 at 5.8 eV. For light polarised in the direction in which the crystal conducts best, the ε₂ of the transitions between bands is already over 1 at 0.3 eV, the lowest energy that is looked at, so no onset is given. A clear window, in which it stays under 1 just above the plasmon, is looked for only where the plasmon lies under 5 eV.", "At 633 nm, by axis, ε is 5.1 + 14i along b, 8.2 + 5.0i at 35° from a and 13 + 14i at 53° from c. Depending on the polarisation, the reflectance runs from 28 to 44%, a contrast of 16 points.", "Between 0.5 and 5 eV, a small sphere of it in water absorbs with its most prominent peak at 4.43 eV, where its cross-section for each volume is 48 μm² per μm³ and ε is 0.00 + 5.1i for the polarisation that absorbs most. The sphere's plasmon needs ε₁ near −3.5 and a small ε₂.", "From 5.92 eV to 8 eV, the highest that is looked at, ε₁ is negative for one polarisation and positive for another, and that is the widest of several such stretches. But to count as hyperbolic it has to be larger in size than ε₂ in both, and no such range is 0.05 eV wide. Within that stretch it comes nearest at 6.84 eV, where ε is −1.0 + 4.7i at 30° from a and 1.8 + 5.1i at 13° from c."]}, "run_times": {"this_property": ["r²SCAN+rVV10 single point with independent-particle optics (12 atoms, 240 k-points, 120-point k-mesh for the optics, 200 bands, k·p interpolation between the k-points): 65 s on 16 vCPUs (AMD EPYC)."]}}